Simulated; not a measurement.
{"formula": "La2FeCoSi2", "space_group": "P-4m2", "property": "plasma frequency and Fermi velocity", "method": {"name": "r²SCAN", "program": "The DFT code and BoltzTraP2 26.3.1", "known_error": "In our tests on 28 metals, its plasma frequencies missed the measured ones by 13% in the median and were mostly too high, most of all in the magnets Fe and FeSn, at 1.7 and 2.6 times the measured."}, "notes": ["BoltzTraP2 interpolated the bands from 405 irreducible k-points. The sums over the Fermi surface are at 300 K, without spin–orbit coupling. The plasma frequency is Drude's, unscreened. All electrons are taken to have one mean free path λ, which isn't calculated. Correlations that make electrons heavier are left out.", "These are the figures of the magnetic order that is given, and can change much with that order.", "The remaining notes are on the crystal's structure and ground state.", "r²SCAN puts the magnetic metals Cr, Fe and Co too low in energy beside many of their compounds, so one that has been made can seem unstable, most of all where that element is among its competing phases.", "r²SCAN can give a metal moments that are too large, or that the real one lacks, and can choose the wrong order."], "structure": {"cell": {"a": 4.076, "c": 7.288}, "sites": [["La", "2g", 0, 0.5, 0.3077], ["Fe", "1a", 0, 0, 0], ["Co", "1b", 0.5, 0.5, 0], ["Si", "2g", 0, 0.5, 0.8418]], "relaxed_in": "r²SCAN", "starting_structure": "a calculated one from the Open Quantum Materials Database"}, "values": {"plasma_frequency_eV": 2.33, "rms_fermi_velocity_1e5_m_per_s": 3.12, "resistivity_times_mean_free_path_1e-16_ohm_m2": 31.0, "lowest_plasma_frequency_eV": 2.26, "highest_plasma_frequency_eV": 2.37, "resistivity_times_mean_free_path_along_best_axis_1e-16_ohm_m2": 30.2, "resistivity_times_mean_free_path_along_worst_axis_1e-16_ohm_m2": 32.9, "spin_polarisation_of_current_percent": -4}, "ground_state": {"method": "r²SCAN", "program": "dft", "energy_above_hull_meV_per_atom": 59, "magnetic_order": "ferrimagnetic", "kind_of_order_is_decided_in_this_method": false}, "notes_on_the_results": {"notes": ["The plasma frequency is 2.37 eV in the ab plane and 2.26 along c, with a root mean square of 2.33.", "The resistivity times λ is 30.2 × 10⁻¹⁶ Ω m² in the ab plane and 32.9 along c, with a harmonic mean of 31.0.", "The mean plasma frequency is 1.61 eV for the majority spin and 1.68 eV for the minority spin, which add in squares. In these sums the two spins have 0.12 and 0.31 states per eV and atom, with root-mean-square velocities of 4.15 and 2.64 × 10⁵ m/s. With one relaxation time, the current's spin polarisation is 4%, in favour of the minority spin."]}, "run_times": {"this_property": ["r²SCAN single point with band energies (6 atoms, 720 k-points, bands at 72 k-points, spin-polarised): 45 s on 4 vCPUs (AMD EPYC).", "r²SCAN single point with band energies, 4 runs (6 atoms, 720 k-points, spin-polarised): from 20 s (bands at 168 k-points) to 28 s (bands at 320 k-points) on 16 vCPUs (AMD EPYC), summing to 1.7 min.", "BoltzTraP2, band interpolation and Boltzmann transport, 3 runs (6 atoms, 7 bands): from 4 s (72 irreducible k-points) to 4 s (405 irreducible k-points) on 4 vCPUs (AMD EPYC), summing to 12 s.", "Together these used 30 vCPU-minutes."]}}